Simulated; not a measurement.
{"formula": "Sr4PdGa", "space_group": "C2/c", "property": "electric field gradients and quadrupole couplings", "method": {"name": "r²SCAN", "program": "our DFT code", "known_error": "In our tests on 74 crystals, none a known magnet or with a U, 83 quadrupole couplings lay typically 10% from the measured ones, but small ones can be far off, and in four salts with nearly degenerate d orbitals Fe's Mössbauer splittings were mostly 1.6 to 3 times too large."}, "notes": ["The gradients are for atoms at rest. Vzz is the tensor's principal value of largest size. A coupling is the size of eQVzz/h, for the isotope's tabulated quadrupole moment Q (Stone, IAEA, INDC(NDS)-0833, 2021). A site's number counts its element's sites in the structure's order.", "The gradient at Pd is what is left of large parts that cancel. In our repeats of gradients over 0.3 × 10²¹ V/m² that passed our other checks, our DFT code's and VASP's sizes differed by over a quarter at 3 of 36 sites of Pd and 12 of 55 of Pt.", "The gradients are those of the magnetic state, whose order, uneven filling of the orbitals or slight distortion can give a site a gradient or an asymmetry that the structure's symmetry forbids. Where it makes a site's atoms differ, the largest is given. An NQR line leaves out the hyperfine field of that order, which would split it."], "caution": "Some of these results are doubtful; see the notes after them.", "structure": {"cell": {"a": 10.026, "b": 14.69, "c": 7.198, "beta": 123.77}, "sites": [["Sr", "8f", 0.124, 0.1786, 0.0904], ["Sr", "8f", 0.205, 0.4434, 0.2692], ["Pd", "4e", 0, 0.005, 0.25], ["Ga", "4e", 0, 0.6357, 0.25]], "relaxed_in": "r²SCAN", "starting_structure": "a calculated one from the Alexandria database"}, "values": {"sites": {"Sr1": {"Vzz_1e21_V_per_m2": 3.22, "asymmetry": 0.69, "isotope": "87Sr", "quadrupole_coupling_size_MHz": 23.8, "highest_NQR_line_MHz": 3.8}, "Sr2": {"Vzz_1e21_V_per_m2": 5.51, "asymmetry": 0.92, "isotope": "87Sr", "quadrupole_coupling_size_MHz": 40.7, "highest_NQR_line_MHz": 6.29}, "Pd": {"Vzz_1e21_V_per_m2": 4.73, "asymmetry": 0.93, "isotope": "105Pd", "quadrupole_coupling_size_MHz": 75.5, "highest_NQR_line_MHz": 20.2}, "Ga": {"Vzz_1e21_V_per_m2": 5.91, "asymmetry": 0.14, "Vzz_axis": "at 53° to its shortest bond (to Sr)", "isotope": "69Ga", "quadrupole_coupling_size_MHz": 24.4, "highest_NQR_line_MHz": 12.2}}}, "ground_state": {"method": "r²SCAN", "program": "our DFT code", "energy_above_hull_meV_per_atom": 52, "magnetic_order": "ferromagnetic"}, "notes_on_the_results": {"notes": ["By Löwdin's projections, Ga's p orbital along the axis of Vzz holds 0.80 electrons, and the two across it 0.91 each on average. These counts move charge from anions to cations, so they compare only between sites with like neighbours, and to about 0.03 electron. In our tests an imbalance of under 0.2 electron followed the gradient poorly.", "At Sr1, Sr2 and Pd, a coarser mesh of k-points may change the gradient by up to a quarter, or by 0.04 × 10²¹ V/m² where it is small.", "Where the asymmetry is near 1, Vzz's sign and axis say little.", "The remaining notes are on the crystal's structure and ground state.", "DFT often gives a metal weak moments that the real one lacks, so this one's may not be real."]}, "run_times": {"this_property": ["Our DFT code, r²SCAN single point with electric field gradients, 2 runs (12 atoms, spin-polarised): 2.2 min (224 k-points) and 3.8 min (441 k-points) on 16 vCPUs (Intel Xeon).", "Our DFT code, r²SCAN single point (12 atoms, 224 k-points, spin-polarised): 51 s on 16 vCPUs (AMD EPYC).", "Together these used 1.8 vCPU-hours."]}}